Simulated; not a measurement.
{"material": "amorphous SiO₂/largely crystalline HfO₂ with an oxide layer of 50% Nd and 50% Sc", "family": "dipole layers between amorphous silica and largely crystalline hafnia", "design": {"dopant": "Sc", "codopant": "Nd", "share": 50}, "added_cations_1e14_per_cm2": {"Nd": 3.63, "Sc": 3.63}, "method": "Learned potentials made this structure. NEP89 quenched the two films, and PET-MAD relaxed them, and then, with every mass set to 25 u, melted the middle of the stack at 5000 K, held it at 3200 K for 4.5 ps, cooled it to 1400 K in 9 ps and then to 100 K, and relaxed it. r²SCAN in our DFT code at 500 eV (PAW, Γ point, dipole correction) then relaxed it for up to 12 steps, towards 0.12 eV/Å. Atoms tagged 0 stayed where the potentials put them, and those tagged 2 moved as one body. The undoped stacks' and crystalline oxides' values were calculated beforehand in our DFT code, with the same PAW files. A threshold shift is the vacuum step of a blank, which is the same stack with a layer of HfO₂, less this stack's. The learned potential is poor for open 4f shells, so it melted La in place of Nd, and only the DFT relaxation tells the two apart. There Nd is trivalent, with its 4f electrons held in the core, so their levels are left out of the gap.", "check_against_measurements": "This method missed its check: for six elements, differences between mean shifts were 0.32 V off, where 0.25 was allowed and predicting no change gives 0.44. That supports a large change's direction, and not its size. The other quantities are unchecked. No measured shift was compared for Nd. Measured with Sc alone, in other stacks: −0.05 V for a whole film of its oxide, with fixed charge taken out (Adachi et al., ECS Transactions 11(4), 157, 2007).", "limits": "There is no silicon channel, gate metal or fixed charge, and the layer was put at the interface by hand. The potentials have no explicit long-range electrostatics. PET-MAD's energies favour large dipoles more than r²SCAN's do, so it probably exaggerates differences between layers. The slab's free faces can set its gap. The melt's height is fixed by an assumed volume for each oxide, which the added thickness mostly repeats.", "note": "This is one small glass. Its step scatters from glass to glass by 0.6 to 1.2 V, depending on the layer, so only the mean of many is a prediction. A state's shares are as our DFT code divides it among the atoms, and another division would give other shares.", "caution": "Some of these results are doubtful; see the notes after them.", "zero_of_the_shifts": "The blank only adds HfO₂ to HfO₂, which should shift nothing, yet its vacuum step lies 0.26 ± 0.05 V from that of the stack with no layer, for an unknown cause. So the zero of these shifts is unsure by about that much, and those from the blank were mostly more negative than the measured ones.", "threshold_shift_of_all_cells_V": {"mean": -0.433, "standard_error": 0.063, "cells": 128, "mean_from_the_stack_with_no_layer": -0.168}, "r2SCAN": {"vacuum_step_hafnia_less_silica_eV": -2.872, "slab_gap_eV": 3.556, "highest_filled_state_shares": {"O": 0.95, "Si": 0.03, "Hf": 0.0, "Sc": 0.01, "Nd": 0.01}, "lowest_empty_state_shares": {"O": 0.39, "Si": 0.0, "Hf": 0.61, "Sc": 0.0, "Nd": 0.0}, "threshold_shift_V": 0.948, "largest_force_left_eV_per_angstrom": 0.102, "dopants": {"Nd": {"effective_coordination_number": 5.48, "oxygen_bond_angstrom": 2.389, "share_of_its_oxygens_on_Si": 0.4, "share_of_its_oxygens_on_Hf": 0.6}, "Sc": {"effective_coordination_number": 4.78, "oxygen_bond_angstrom": 2.072, "share_of_its_oxygens_on_Si": 0.56, "share_of_its_oxygens_on_Hf": 0.5}}, "Si_O_Si_bridges": 42, "oxygens_on_one_Si": 12, "O_O_bonds": 0}, "structure_from_the_learned_potentials": {"cell_angstrom": [10.5, 10.5, 29.0], "elements": "O O O O O Si O Si O O O O Si O Si O Si O Si O O O O Si O Si Si Si O Si O O O Si O Si Si O Si Si O O Si O O Si O Si O O O O O O O Si Si O O O O Si O O O O O O Si O O Si O O O O Hf O Hf Hf Hf Hf O O O O O O O Hf O O O O O O Hf O Hf Hf O O O O O O Hf O O O O Hf O Hf O O O Hf O Hf O O O O Hf O O O O O Hf Hf Hf O O Hf Hf O O Hf O Hf Hf Hf O Sc O Sc Nd O O Sc Nd O O O O O O Nd O Nd Sc O", "tags": "11101000101010011001111111101001000111111101001000110011101000000100001011211122222121222121112122121111212211212121222222112212221211111211211211111111111111111111", "positions_angstrom": [[4.646, 1.241, 10.72], [2.301, 7.793, 9.873], [1.587, 5.374, 10.413], [7.817, 4.798, 7.996], [0.211, 3.94, 12.145], [1.522, 1.25, 6.246], [5.402, 3.393, 7.74], [4.64, 0.647, 6.377], [9.522, 0.365, 14.795], [2.52, 8.545, 5.426], [4.234, 4.497, 9.786], [1.077, 5.396, 6.726], [4.595, 0.213, 9.45], [9.558, 6.74, 7.958], [8.636, 4.002, 6.84], [9.623, 0.991, 9.518], [2.195, 6.733, 11.065], [3.071, 0.876, 6.132], [10.462, 2.067, 8.599], [3.698, 0.659, 13.284], [6.404, 7.872, 11.749], [6.002, 5.207, 11.601], [6.092, 10.29, 12.391], [0.633, 3.712, 13.68], [8.376, 1.744, 11.798], [10.032, 9.801, 13.629], [6.579, 9.347, 11.15], [1.106, 8.886, 6.143], [3.731, 6.443, 11.504], [4.436, 5.568, 5.745], [0.708, 10.421, 5.683], [0.696, 2.993, 9.726], [4.964, 9.688, 5.743], [10.241, 6.297, 6.538], [1.336, 2.779, 5.64], [8.344, 7.03, 14.087], [4.402, 4.98, 11.324], [8.071, 9.774, 10.724], [4.978, 0.967, 12.315], [9.066, 0.544, 11.007], [1.318, 7.225, 12.296], [9.545, 4.99, 9.975], [2.011, 4.146, 6.272], [0.879, 9.154, 14.237], [1.316, 8.785, 7.77], [4.153, 4.334, 8.224], [5.578, 2.271, 13.066], [5.995, 3.208, 6.215], [0.04, 7.7, 5.76], [4.352, 5.691, 7.365], [10.132, 10.376, 12.123], [9.571, 6.225, 14.87], [7.597, 3.036, 6.11], [9.241, 5.176, 5.871], [3.069, 10.188, 9.341], [0.387, 4.322, 10.571], [7.05, 6.429, 11.459], [9.753, 3.099, 7.581], [8.137, 6.253, 12.67], [5.626, 4.54, 5.35], [3.855, 8.33, 7.665], [4.02, 8.399, 6.035], [4.667, 7.1, 5.299], [5.421, 1.825, 5.611], [1.115, 1.322, 7.791], [5.603, 9.515, 9.875], [2.792, 3.655, 7.626], [5.012, 0.698, 7.961], [2.661, 8.774, 8.687], [3.067, 4.83, 5.231], [7.623, 6.592, 9.939], [8.626, 5.834, 8.926], [6.965, 0.697, 18.941], [3.911, 10.197, 18.261], [2.24, 2.133, 23.768], [6.595, 1.463, 16.05], [3.683, 8.917, 19.686], [5.858, 5.607, 20.129], [7.49, 8.531, 23.341], [2.238, 5.944, 22.246], [0.49, 8.532, 23.344], [0.49, 3.28, 23.343], [7.49, 7.058, 21.953], [0.606, 1.916, 19.006], [0.489, 9.782, 21.759], [9.359, 5.915, 20.131], [0.49, 1.809, 21.953], [5.741, 7.386, 23.767], [0.49, 4.532, 21.761], [8.965, 4.727, 16.26], [9.238, 9.825, 23.714], [4.566, 1.924, 17.556], [9.468, 8.564, 19.639], [1.856, 2.938, 16.792], [9.239, 2.133, 23.767], [9.134, 0.537, 20.207], [3.99, 8.53, 23.344], [7.489, 1.808, 21.953], [7.632, 9.426, 19.633], [5.739, 5.944, 22.245], [7.146, 7.145, 15.125], [4.766, 4.888, 17.688], [7.085, 3.269, 18.383], [7.438, 9.062, 17.532], [2.239, 7.384, 23.769], [9.197, 3.384, 19.845], [5.739, 0.695, 22.243], [9.24, 7.384, 23.769], [5.763, 8.749, 19.713], [1.596, 8.509, 19.377], [3.988, 4.53, 21.762], [0.204, 7.067, 18.961], [7.489, 9.781, 21.757], [2.649, 1.594, 18.181], [3.988, 9.78, 21.76], [3.849, 7.102, 18.751], [2.237, 9.826, 23.717], [2.239, 0.695, 22.244], [0.49, 7.059, 21.954], [9.24, 0.696, 22.242], [5.74, 2.135, 23.768], [5.739, 4.576, 23.719], [4.296, 3.747, 15.337], [2.307, 0.401, 20.085], [7.49, 3.28, 23.344], [3.99, 1.808, 21.954], [7.27, 4.125, 15.516], [3.989, 7.057, 21.957], [7.487, 4.531, 21.76], [2.237, 4.575, 23.72], [8.715, 1.896, 18.593], [9.24, 5.945, 22.244], [7.694, 4.813, 19.547], [2.573, 7.259, 15.377], [5.111, 9.205, 16.132], [5.751, 0.175, 17.324], [3.938, 5.217, 19.535], [9.239, 4.574, 23.717], [1.978, 5.766, 20.12], [5.75, 3.329, 16.679], [5.74, 9.826, 23.716], [0.406, 10.228, 19.537], [0.729, 3.947, 19.631], [3.99, 3.28, 23.345], [9.723, 0.166, 17.741], [1.013, 7.017, 14.178], [0.43, 5.147, 18.01], [0.466, 1.806, 15.925], [2.596, 5.075, 16.394], [9.425, 2.856, 16.959], [2.765, 3.484, 19.26], [3.592, 2.779, 13.757], [7.759, 2.177, 13.905], [10.333, 7.81, 17.168], [9.797, 3.467, 14.592], [3.629, 3.965, 12.278], [1.461, 4.965, 14.31], [8.95, 8.55, 13.84], [7.968, 5.751, 17.746], [3.024, 9.59, 15.139], [1.508, 2.377, 14.057], [5.95, 7.204, 17.051], [9.205, 9.23, 16.5], [1.811, 0.411, 16.689]]}, "structure_after_r2SCAN": {"cell_angstrom": [10.5, 10.5, 29.0], "elements": "O O O O O Si O Si O O O O Si O Si O Si O Si O O O O Si O Si Si Si O Si O O O Si O Si Si O Si Si O O Si O O Si O Si O O O O O O O Si Si O O O O Si O O O O O O Si O O Si O O O O Hf O Hf Hf Hf Hf O O O O O O O Hf O O O O O O Hf O Hf Hf O O O O O O Hf O O O O Hf O Hf O O O Hf O Hf O O O O Hf O O O O O Hf Hf Hf O O Hf Hf O O Hf O Hf Hf Hf O Sc O Sc Nd O O Sc Nd O O O O O O Nd O Nd Sc O", "tags": "11101000101010011001111111101001000111111101001000110011101000000100001011211122222121222121112122121111212211212121222222112212221211111211211211111111111111111111", "positions_angstrom": [[4.617, 1.226, 10.764], [2.436, 7.785, 9.877], [1.632, 5.377, 10.202], [7.817, 4.798, 7.996], [0.279, 4.101, 12.041], [1.522, 1.25, 6.246], [5.402, 3.393, 7.74], [4.64, 0.647, 6.377], [9.714, 0.666, 14.471], [2.52, 8.545, 5.426], [4.293, 4.558, 9.776], [1.077, 5.396, 6.726], [4.569, 0.238, 9.452], [9.558, 6.74, 7.958], [8.636, 4.002, 6.84], [9.53, 0.975, 9.361], [2.186, 6.686, 10.985], [3.071, 0.876, 6.132], [10.462, 2.067, 8.599], [3.763, 0.692, 13.395], [6.308, 7.885, 11.683], [6.016, 5.238, 11.643], [6.106, 10.287, 12.374], [0.759, 3.885, 13.537], [8.364, 1.739, 11.644], [10.23, 10.042, 13.356], [6.56, 9.364, 11.113], [1.106, 8.886, 6.143], [3.651, 6.363, 11.61], [4.436, 5.568, 5.745], [0.708, 10.421, 5.683], [0.679, 2.952, 9.749], [4.964, 9.688, 5.743], [10.241, 6.297, 6.538], [1.336, 2.779, 5.64], [8.476, 7.334, 13.821], [4.42, 4.96, 11.331], [8.075, 9.733, 10.712], [5.011, 0.971, 12.35], [9.05, 0.542, 10.854], [1.174, 7.199, 12.102], [9.539, 5.0, 9.962], [2.011, 4.146, 6.272], [1.06, 9.387, 13.995], [1.316, 8.785, 7.77], [4.153, 4.334, 8.224], [5.642, 2.283, 13.068], [5.995, 3.208, 6.215], [0.04, 7.7, 5.76], [4.352, 5.691, 7.365], [10.29, 10.492, 11.823], [9.742, 6.57, 14.579], [7.597, 3.036, 6.11], [9.241, 5.176, 5.871], [3.049, 10.203, 9.332], [0.421, 4.359, 10.462], [7.026, 6.483, 11.388], [9.753, 3.099, 7.581], [8.244, 6.457, 12.479], [5.626, 4.54, 5.35], [3.855, 8.33, 7.665], [4.02, 8.399, 6.035], [4.667, 7.1, 5.299], [5.421, 1.825, 5.611], [1.115, 1.322, 7.791], [5.599, 9.548, 9.839], [2.792, 3.655, 7.626], [5.012, 0.698, 7.961], [2.661, 8.774, 8.687], [3.067, 4.83, 5.231], [7.572, 6.606, 9.868], [8.626, 5.834, 8.926], [7.092, 1.118, 18.655], [4.123, 10.6, 17.815], [2.5, 2.678, 23.317], [6.95, 1.867, 15.802], [3.924, 9.388, 19.289], [6.104, 6.155, 19.693], [7.75, 9.075, 22.89], [2.498, 6.489, 21.794], [0.749, 9.076, 22.892], [0.75, 3.825, 22.892], [7.75, 7.602, 21.502], [0.867, 2.46, 18.619], [0.749, 10.327, 21.308], [9.642, 6.425, 19.684], [0.75, 2.354, 21.502], [6.0, 7.93, 23.316], [0.75, 5.077, 21.309], [9.125, 5.119, 15.905], [9.497, 10.369, 23.263], [4.827, 2.31, 17.179], [9.754, 9.085, 19.117], [2.165, 3.086, 16.301], [9.498, 2.678, 23.316], [9.416, 1.018, 19.746], [4.25, 9.075, 22.893], [7.748, 2.352, 21.502], [7.883, 9.869, 19.235], [5.999, 6.489, 21.794], [7.278, 7.408, 14.851], [5.024, 5.384, 17.272], [7.207, 3.752, 18.11], [7.627, 9.495, 17.156], [2.499, 7.928, 23.318], [9.398, 3.882, 19.487], [5.998, 1.24, 21.791], [9.499, 7.928, 23.317], [6.007, 9.164, 19.293], [1.88, 8.999, 18.962], [4.247, 5.075, 21.311], [0.497, 7.565, 18.52], [7.749, 10.326, 21.306], [2.927, 2.061, 17.868], [4.247, 10.325, 21.309], [4.09, 7.592, 18.306], [2.497, 10.37, 23.266], [2.498, 1.24, 21.792], [0.75, 7.603, 21.503], [9.499, 1.24, 21.791], [5.999, 2.679, 23.317], [5.998, 5.121, 23.268], [4.487, 4.093, 15.04], [2.563, 0.915, 19.67], [7.749, 3.824, 22.892], [4.249, 2.353, 21.503], [7.452, 4.478, 15.154], [4.249, 7.602, 21.506], [7.747, 5.076, 21.309], [2.496, 5.12, 23.269], [8.786, 2.376, 18.28], [9.5, 6.489, 21.793], [7.929, 5.319, 19.151], [2.77, 7.498, 15.206], [5.311, 9.569, 15.786], [6.001, 0.541, 16.935], [4.185, 5.743, 19.108], [9.499, 5.118, 23.265], [2.225, 6.295, 19.682], [5.958, 3.759, 16.329], [6.0, 10.37, 23.265], [0.686, 10.751, 18.867], [0.905, 4.443, 19.21], [4.249, 3.824, 22.893], [9.739, 0.754, 17.242], [1.174, 7.241, 14.002], [0.697, 5.611, 17.56], [0.484, 2.084, 15.813], [2.828, 5.326, 16.116], [9.643, 3.374, 16.77], [2.993, 4.05, 18.72], [3.635, 2.823, 13.756], [7.887, 2.475, 13.659], [10.621, 8.334, 16.734], [9.887, 3.699, 14.401], [3.643, 3.86, 12.178], [1.564, 5.153, 14.184], [9.062, 8.874, 13.653], [8.16, 6.223, 17.365], [3.055, 9.757, 15.272], [1.541, 2.503, 13.864], [6.146, 7.626, 16.768], [9.344, 9.65, 16.078], [1.735, 0.597, 16.892]]}, "notes_on_the_results": {"known_limit": "Where our DFT code holds a lanthanide's 4f shell in the core, it uses pslibrary's PAW files with an added f projector. That projector was set by agreement with VASP, so a repeat in VASP isn't wholly independent. "}, "run_times": ["melt and quench of 2 cells with the learned potential PET-MAD, 64 runs (164 atoms): 2,202 to 6,378 s each on 4 vCPUs (AMD EPYC, Intel Xeon).", "r²SCAN relaxation in our DFT code, 128 runs (164 atoms): 132 to 704 s each on 16 vCPUs (AMD EPYC, Intel Xeon).", "HSE06 single point in our DFT code, 4 runs (164 atoms): 435 to 778 s each on 16 vCPUs (AMD EPYC)."]}